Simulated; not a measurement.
{"property": "capture of carriers at a defect's level", "host": "α-Al₂O₃", "formula": "Al2O3", "space_group": "R-3c", "defect": "La on a site of Al", "symbol": "La_Al", "level": "(+2/+1)", "series": ["Capture at the levels of La_Al in α-Al₂O₃", "Capture at the (+2/+1) level of La_Al in α-Al₂O₃, alone and with a neighbouring defect", "Capture at the (+2/+1) level of defects on a site of Al in α-Al₂O₃", "Capture at the (+2/+1) level of La on a cation's site, in several hosts"], "method": "Every value is calculated by DFT, and not measured, in our plane-wave PAW DFT code. Each is under its method's name: the screened hybrid HSE06; DD-r²SCAN, which is r²SCAN with a share of 1/ε∞ = 0.322 of unscreened exact exchange; the middle-range hybrid HISS; or plain r²SCAN, whose gap is too narrow. The cell has 190 sites, on r²SCAN's lattice, with one mean-value k-point and smooth cutoffs centred on 510 eV (HSE06 and HISS) and 540 eV (DD-r²SCAN and r²SCAN). Each charge's start came from a search of many sites, shapes and spins in r²SCAN and HSE06, on an earlier build. HSE06 relaxed those starts. To find two states that a downhill path joins, one charge's structure is then given the other charge and relaxed. Each method relaxed both states at those spins, and followed each along the line through the minima, with closed shells kept unpolarised. Lower electronic states were searched for at both minima's structures, and not at the other points. The points take a looser SCF tolerance than the default, which moved a test's energy by under 0.2 meV. Where the carrier leaves its orbital on the defect, the difference of the two curves is extended as a straight line. Levels have Kumagai and Oba's correction (Phys. Rev. B 89, 195205), and count from that method's own band edges. The ions beyond the cell are added, as a second vibration that a point charge displaces, to the relaxation energies, Huang–Rhys factors, light, barriers and cross-sections. Cross-sections follow Alkauskas, Yan and Van de Walle (Phys. Rev. B 90, 075202), on each method's anharmonic curves. All take HSE06's electron–phonon coupling with the bands within 26 meV of the edge, uncorrected for the cell's charge, and a point charge's Sommerfeld factor at HSE06's harmonic mean mass. That analysis is by our own code. There is no spin–orbit coupling, dispersion term, vibrational entropy or narrowing of the gap by vibrations.", "lab_check": {"result": "This kind missed most of the marks that were set before it was compared with measurements. Only its levels passed. The figures are HSE06's, mostly for Si, Ge and GaN, and no gate oxide or silicon nitride was checked.", "levels": "Passed in HSE06 and DD-r²SCAN, and missed in the other two. 55 of 57 were found, and missed by 0.13 eV on average (10% of the gap), and by up to 0.67. DD-r²SCAN's missed by 0.13, HISS's by 0.18 and r²SCAN's by 0.28. Differences within a host missed by 0.14 eV, which is 90% of their mean size, though those over 0.2 eV had the right sign in 93% of pairs. The only three in oxides (Ga₂O₃ and ZnO) were all about 0.4 eV too shallow (34 to 71% of their depth). HSE06's gaps of GaN and AlN are 8% too narrow, and the other hybrids' 5 to 16% too wide. Oxides' gaps may be further off.", "relaxation_energies": "Missed. 20 were too large by 0.17 eV on average (53% of the measured mean), as an offset and not a factor, and the other hybrids' were larger still. In GaN about 0.07 eV of that comes from how the measured ones are defined. Changes within a host were good to 28%, and those over 0.1 eV had the right sign in 96% of pairs. Ten phonon energies were 37% too low, largely as they leave out the ions beyond the cell.", "light": "Missed. All 16 energies were too low, by 0.45 eV on average (17%; DD-r²SCAN's missed by 12% and HISS's by 11%) and by up to 1.3 in ZnO, though changes over 0.2 eV within a host all had the right sign. Ten widths in GaN were within 11% on average, but their order was unreliable.", "cross_sections": "Missed badly. 30 of 44 got a value. The 16 that release under three times their relaxation energy were off by a median factor of 10, and by up to 10⁵. The other 14 were off by a median factor of about 6,000, and by up to 10¹⁰ or more, nearly all too low, as were all 7 at attractive centres.", "barriers": "Missed. The cross-sections' own had a value for only 11, which missed by 0.02 eV on average, or as much as their size. Of the 16 classical barriers on the curves, 8 were under 0.1 eV, and the rest were 0.12 to 2.3 eV. So a high barrier or a small cross-section here doesn't show that the real capture is slow."}, "known_error": "A random sample, of 69 levels of 25 defects, was repeated in HSE06 in a cell about twice as large, at one k-point. In gaps over 2 eV the levels moved by 0.3% of the gap on average, the relaxation energies by 1.5% of their mean and the barriers by 5% of theirs. In narrower gaps those were 1.3%, 7% and 27%, the last mostly in a few cases. Cross-sections typically moved under twofold, but at worst by over 10⁵ (in Ge). By the later, fuller set of those repeats, about one in nine distances between the minima, and one in seven Huang–Rhys factors, moved by 10% or more. Searching 26 crossings in all coordinates changed their barriers by about 20% of their mean, and lowered 5 by over 0.1 eV. In a small cell, VASP's HSE06 repeated 172 sums of the two relaxation energies to 0.3% of their mean in the wider gaps, and to 0.5% in the narrower. In one more it ended in another electronic state, and was 55% higher. A barrier that rests on an extended curve is rough. Searching 61 defects again, with three times the random moves, found a lower state at 7 of their 183 stable charges (4%).", "definitions": "Q is the mass-weighted distance along the straight line from the higher charge's minimum (x = 0) to the lower's (x = 1). A charge's relaxation energy is its energy at the other's structure above its own minimum. Its phonon energy is from the cell's curvature along Q about that minimum, and its Huang–Rhys factor counts the phonons in its relaxation. A barrier on the curves is the least classical energy at which the two states meet, with the carrier at its band's edge. Tunnelling or a crossing off the line can make a real activation energy far lower, and a repulsive centre's field adds to it. Marcus's is (released − λ)²/4λ, for the mean relaxation energy λ, where the two are within twofold. A capture is inverted if it releases more than the final charge's relaxation energy. Light's energies are vertical ones, between the level and that band's edge. They're given where they lie in the gap and both charges keep the carrier on the defect, and don't show that it glows. A width is at half height, for a Gaussian. It takes one vibration along the line for all those in the cell, and so is narrower than they would give wherever soft and stiff ones both take part. A cross-section is for direct capture by many phonons alone, into one final structure, and is the coefficient over √(3kT/m), with the density-of-states mass. It leaves out capture through excited or hydrogen-like states, other vibrations, Auger capture and light, so a real one can be far larger. The carrier is taken to be in its band, though many oxides trap holes by themselves. A host's atom between the sites, with an empty site beside it, has sometimes just swung aside by about 1 Å, with its bonds whole. A small v is a vacancy.", "notes_with_values_in_HSE06_unless_they_name_another_method": ["Some of these results are doubtful; see the notes after them."], "band_gap_eV": {"HSE06": 8.11, "DD-r²SCAN": 10.15, "HISS": 9.45, "r²SCAN": 7.15}, "level_above_valence_band_eV": {"HSE06": 0.38, "DD-r²SCAN": 1.38, "HISS": 0.83, "r²SCAN": -0.14}, "distance_between_the_minima_u½Å": {"HSE06": 1.87, "DD-r²SCAN": 2.26, "HISS": 2.2, "r²SCAN": 1.08}, "longest_move_of_an_atom_Å": {"HSE06": 0.18, "DD-r²SCAN": 0.22, "HISS": 0.21, "r²SCAN": 0.06}, "part_of_each_relaxation_energy_from_ions_beyond_the_cell_eV": 0.39, "states": [{"charge": 2, "net_spin_μB": 2, "structure_in_HSE06": "One La lies 0.53 Å from a 6-fold site of Al, with 10 O at 2.13 to 3.02 Å.", "relaxation_energy_eV": {"HSE06": 0.92, "DD-r²SCAN": 1.36, "HISS": 1.32, "r²SCAN": 0.55}, "phonon_energy_meV": {"HSE06": 46, "DD-r²SCAN": 46, "HISS": 47, "r²SCAN": 35}, "Huang_Rhys_factor": {"HSE06": 15.0, "DD-r²SCAN": 24.0, "HISS": 23.0, "r²SCAN": 8.2}}, {"charge": 1, "net_spin_μB": 1, "structure_in_HSE06": "One La lies 0.54 Å from a 6-fold site of Al, with 10 O at 2.14 to 3.05 Å.", "relaxation_energy_eV": {"HSE06": 1.5, "DD-r²SCAN": 1.95, "HISS": 1.94, "r²SCAN": 0.59}, "phonon_energy_meV": {"HSE06": 57, "DD-r²SCAN": 54, "HISS": 55, "r²SCAN": 41}, "Huang_Rhys_factor": {"HSE06": 23.0, "DD-r²SCAN": 32.0, "HISS": 32.0, "r²SCAN": 8.4}}], "electron_capture": {"reaction": "La_Al(+2) + e⁻ → La_Al(+1)", "centre": "attractive", "energy_released_eV": {"HSE06": 7.74, "DD-r²SCAN": 8.77, "HISS": 8.61, "r²SCAN": 7.29}, "barrier_rests_on_an_extended_curve_in": "HSE06, DD-r²SCAN, HISS and r²SCAN", "barrier_on_the_curves_eV": {"HSE06": "over 2.5", "DD-r²SCAN": "over 2.5", "HISS": "over 2.5", "r²SCAN": "over 2.5"}, "Marcus's_barrier_eV": {"HSE06": "over 2.5", "DD-r²SCAN": "over 2.5", "HISS": "over 2.5", "r²SCAN": "over 2.5"}, "emitted_light_eV": {"HSE06": 6.24, "DD-r²SCAN": 6.82, "HISS": 6.67, "r²SCAN": 6.7}, "its_width_at_0_K_eV": {"DD-r²SCAN": 0.81, "HISS": 0.81}, "absorbed_light_that_frees_the_carrier_eV": {"DD-r²SCAN": 10.13}, "doubts_on_the_cross_section": "In HSE06 the capture releases over three times its relaxation energy, where one vibration gives far too little, and other routes usually take over. An attractive centre often captures much faster through its hydrogen-like states.", "direct_multiphonon_cross_section_at_300_K_cm²": {"HSE06": "under 1e-24", "DD-r²SCAN": "under 1e-24", "HISS": "under 1e-24", "r²SCAN": "under 1e-24"}, "in_HSE06": {"coupling_eV_per_u½Å": 0.0081, "coupling_taken_at": "La_Al(+1)", "Sommerfeld_factor_at_300_K": 20.0}}, "hole_capture": {"reaction": "La_Al(+1) + h⁺ → La_Al(+2)", "centre": "repulsive", "energy_released_eV": {"HSE06": 0.38, "DD-r²SCAN": 1.38, "HISS": 0.83, "r²SCAN": -0.14}, "barrier_rests_on_an_extended_curve_in": "DD-r²SCAN and HISS", "barrier_on_the_curves_eV": {"DD-r²SCAN": 0.0, "HISS": 0.09}, "Marcus's_barrier_eV": {"HSE06": 0.14, "DD-r²SCAN": 0.01, "HISS": 0.1, "r²SCAN": 0.22}, "absorbed_light_that_frees_the_carrier_eV": {"HSE06": 1.87, "DD-r²SCAN": 3.33, "HISS": 2.77, "r²SCAN": 0.45}, "doubts_on_the_cross_section": "In HISS the curves cross close to the minimum at which the coupling was taken, where a coupling that is linear in the move vanishes, so the cross-section may be off tenfold or more, mostly by being too small.", "direct_multiphonon_cross_section_at_300_K_cm²": {"HSE06": 8.8e-20, "HISS": 2.9e-19, "r²SCAN": 9.3e-21}, "its_range_among_the_hybrids_in_decades": 0.5, "in_HSE06": {"coupling_eV_per_u½Å": 0.074, "coupling_taken_at": "La_Al(+1)", "Sommerfeld_factor_at_300_K": 0.0013, "coefficient_at_300_K_cm³_per_s": 7e-13, "cross_section_cm²": {"150 K": 5e-21, "450 K": 4.9e-19}, "its_activation_energy_near_300_K_eV": 0.11}}, "agreement_between_methods": {"the_level_lies": {"in the gap's lower half": "HSE06, DD-r²SCAN and HISS", "outside the gap": "r²SCAN"}, "the_lower_barrier_on_the_curves_is": {"the hole's": "HSE06, DD-r²SCAN, HISS and r²SCAN"}, "the_electron's_capture_is": {"inverted": "HSE06, DD-r²SCAN, HISS and r²SCAN"}, "the_hole's_capture_is": {"not inverted": "HSE06, HISS and r²SCAN", "inverted": "DD-r²SCAN"}, "range_of_λ_among_the_hybrids_as_percent_of_its_mean": 30}, "atoms_in_HSE06": {"orbital_that_takes_the_carrier": "By Löwdin's projections at x = 0.5 and one k-point, which can make like atoms differ, it has 34% on O7 (mostly p), 33% on O3 (mostly p) and 6% on La1 (mostly p), and 9% on the half of the atoms that is furthest from the defect.", "bonds_and_near_distances_that_change_most_Å_from_+2_to_+1": ["Al2–O7 2.211 → 1.980", "O3–O7 2.10 → 2.31", "Al4–O7 1.946 → 1.806", "Al2–O6 1.821 → 1.928", "O3–La1 2.226 → 2.138", "Al3–O10 1.890 → 1.977", "Al1–O3 1.892 → 1.808"], "columns": "atom | place at x = 0, in Å from the defect's middle | move to x = 1, in Å | moments at x = 0 and 1, in μB | Bader charges likewise", "nearest_atoms": ["La1 | 0.00 0.00 0.00 | 0.04 -0.05 0.01 | 0.07 0.04 | 2.14 2.12", "O1 | -1.15 -1.76 0.33 | -0.02 -0.02 0.01 | 0.01 0.01 | -1.61 -1.62", "O2 | 2.18 -0.26 0.37 | 0.04 0.01 0.00 | 0.30 0.35 | -1.40 -1.36", "O3 | -0.97 1.97 0.36 | -0.02 -0.17 -0.03 | 0.34 0.01 | -1.37 -1.62", "O4 | 0.69 1.30 -1.91 | 0.00 0.00 0.00 | 0.00 0.00 | -1.66 -1.67", "O5 | 0.76 -1.34 -1.90 | 0.01 -0.01 -0.02 | 0.01 0.00 | -1.66 -1.67", "O6 | 0.87 1.24 2.37 | -0.01 0.03 -0.02 | 0.00 0.00 | -1.71 -1.71", "Al1 | -2.56 1.40 1.22 | 0.03 -0.02 -0.04 | 0.01 0.00 | 2.59 2.59", "Al2 | 0.00 2.72 1.77 | -0.09 0.07 -0.14 | 0.01 0.00 | 2.58 2.59", "O7 | -0.80 4.05 0.20 | 0.06 0.03 0.10 | 0.49 0.00 | -1.28 -1.72", "O8 | 3.92 -1.45 0.18 | -0.01 0.00 0.02 | 0.53 0.47 | -1.24 -1.30", "O9 | -3.26 -2.72 0.29 | -0.01 -0.01 0.00 | 0.00 0.00 | -1.72 -1.72", "Al3 | -2.51 4.09 -0.59 | 0.09 0.01 0.06 | 0.01 0.00 | 2.59 2.59", "Al4 | -0.01 5.51 1.21 | -0.02 -0.01 -0.06 | 0.01 0.00 | 2.59 2.59", "O10 | -3.91 4.07 -1.86 | 0.02 0.01 0.01 | 0.00 0.00 | -1.72 -1.72"]}, "curves_in_HSE06": {"columns": "x | Q in u½Å | the cell's energy in eV above its own minimum, of La_Al(+2) | of La_Al(+1). Brackets mark a point that the curve leaves out, as one charge's electrons are changing their state there or before it, and a dash one that wasn't obtained.", "points": ["-1.61 | -3.01 | 2.604 | –", "-1.20 | -2.23 | 1.405 | –", "-0.80 | -1.48 | 0.609 | –", "-0.41 | -0.77 | 0.160 | (1.457)", "0.00 | 0.00 | 0.000 | (1.102)", "0.25 | 0.47 | 0.053 | 0.705", "0.50 | 0.93 | 0.194 | 0.325", "0.75 | 1.40 | 0.376 | 0.083", "1.00 | 1.87 | 0.528 | 0.000", "1.32 | 2.47 | (0.761) | 0.149", "1.65 | 3.08 | (1.240) | 0.612", "1.97 | 3.68 | – | 1.413", "2.30 | 4.29 | – | 2.616"]}, "host_crystal": {"primitive_cell_Å": ["-4.7596 0.0000 0.0000", "2.3798 -4.1219 0.0000", "-2.3798 1.3740 4.3321"], "supercell_matrix": [[-2, -3, -1], [0, 2, -1], [3, 0, -1]], "nearest_image_Å": 12.7, "means_over_directions_in_r²SCAN": {"optical_permittivity": 3.1, "static_permittivity": 10.1, "mean_longitudinal_optical_phonon_meV": 108}, "masses_of_one_band_and_valley_in_HSE06": {"electron": {"density_of_states": 0.38, "harmonic_mean": 0.38}, "hole": {"density_of_states": 2.1, "harmonic_mean": 0.9}}}, "notes_on_the_results": {"notes_with_values_in_HSE06_unless_they_name_another_method": ["In HSE06 the carrier moves to other atoms on the way to the valence band, and the curves follow it. Its first orbital might give a lower barrier.", "In HSE06, DD-r²SCAN, HISS and r²SCAN the carrier changes its orbital on the defect between the minima. The curves keep to one orbital, so barriers beyond that change are less sure.", "In r²SCAN the level lies outside the gap, so one of the two charges would give up its carrier to a band."]}, "run_times": ["HSE06 relaxation and search for lower electronic states in our DFT code, 3 runs (190 atoms): 22 to 33 s each on one H100.", "HSE06 in our DFT code: both charges' relaxations, the points of both curves, and the searches for lower electronic states (190 atoms): 169 s on one H100.", "HSE06 relaxation of the perfect supercell, and band edges in the primitive cell, in our DFT code (190 atoms): 22 s on one H200.", "HSE06 electron–phonon couplings with the band edges in our DFT code (190 atoms): 135 s on one H100.", "DD-r²SCAN in our DFT code: both charges' relaxations, the points of both curves, and the searches for lower electronic states (190 atoms): 245 s on one H100.", "DD-r²SCAN relaxation of the perfect supercell, and band edges in the primitive cell, in our DFT code (190 atoms): 14 s on one H200.", "HISS in our DFT code: both charges' relaxations, the points of both curves, and the searches for lower electronic states (190 atoms): 229 s on one H100.", "HISS relaxation of the perfect supercell, and band edges in the primitive cell, in our DFT code (190 atoms): 28 s on one H200.", "r²SCAN in our DFT code: both charges' relaxations, the points of both curves, and the searches for lower electronic states (190 atoms): 999 s on 32 vCPUs (AMD EPYC 9755).", "r²SCAN relaxation of the perfect supercell, and band edges in the primitive cell, in our DFT code (190 atoms): 12 s on 32 vCPUs (AMD EPYC)."]}